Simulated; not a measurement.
{"series": "on amorphous SiO₂ with 4.1 OH per nm²: first GeL₄ binds at O–H and loses L as HL; and in this step the grafted group loses L as HL to another O–H", "what_changes": "the ligand L", "about": "These values are gathered from the members' own records, and the series may have further members that aren't given here. A pair of members is compared in the methods that have both. The methods disagree on it if two put it in opposite orders, each by more than any stated margin, and it's otherwise too close to tell if one is within that margin. Signs are counted likewise. A percentage is null where the mean size is within the margin. Agreement between methods doesn't show that they're right.", "quantities": [{"quantity": "the barrier from the lowest earlier minimum on the surface to the saddle, in eV", "methods_and_checks": ["Plane-wave PAW DFT on slabs in VASP 6.6.1, with no zero-point terms. A learned potential proposed the structures, r²SCAN+rVV10 converged them, and any other method is a single point on those. This sort of step missed our check against measurements. Against 4 measured apparent activation energies, of silanes with silica's OH and of water with Al–CH₃, with zero-point terms added, r²SCAN+rVV10 was off by 0.27 eV on average (31% of their mean size), and too low in 2. On the same structures the error was 0.26 eV (30%) in HSE06-D3(BJ), 0.28 eV (33%) in rev-vdW-DF2, 0.48 eV (56%) in RPBE. Of 5 differences over 0.3 eV between those cases, r²SCAN+rVV10 had the right sign in 3, and was off by 0.45 eV (55%) on average. One reference was measured in supercritical CO₂, and one is our slope through two measured rates. No barrier of a metal precursor, or on a nitride, was checked. As a rough test of energies, one molecule's ligand exchanges in r²SCAN+rVV10 released this share of a whole cycle's measured heat, which includes the film's condensation: 72% for Al₂O₃. These checks, and any counts of repeated searches, are from calculations in our DFT code, another code. On our DFT code's structures for 81 cases, VASP's barriers and energies differed from that code's by a mean 0.016 eV in r²SCAN+rVV10 (1.4% of their mean size), by 0.009 eV or less in HSE06-D3(BJ) and RPBE (under 1%), and by 0.031 eV in rev-vdW-DF2 (3%). In the 38 quickest of 64 cases that were repeated whole, r²SCAN+rVV10's values differed by a median 0.013 eV (1%). But three of those searches ended with another path or site, and had values up to fourfold, or 1.5 eV, apart. RPBE has no dispersion term, so can put a state that dispersion binds, as it does a large adsorbed molecule, far too high. The methods' agreement is therefore also counted without it. A value “on a cluster” is a hybrid's on the slab, corrected to the named method on a cluster that is cut from it, and so isn't independent of that hybrid's."], "members": [{"member": "Br", "note": "Its first exchange was kept to paired silanols, and so may be at another site than that exchange's own record has. It lies at whichever site of one amorphous patch its own search chose, so a difference from another member can be that of their sites.", "r²SCAN+rVV10": 1.17, "HSE06-D3(BJ)": 1.35, "rev-vdW-DF2": 1.16, "RPBE": 1.4, "ωB97M-V on a cluster": 1.43}, {"member": "Me", "note": "Its first exchange was kept to paired silanols, and so may be at another site than that exchange's own record has. It lies at whichever site of one amorphous patch its own search chose, so a difference from another member can be that of their sites.", "r²SCAN+rVV10": 2.12, "CCSD(T) on a cluster": 2.41, "HSE06-D3(BJ)": 2.27, "rev-vdW-DF2": 2.02, "RPBE": 2.09, "ωB97M-V on a cluster": 2.3}, {"member": "OEt", "note": "Only a part of the step has a saddle."}], "agreement": {"margin": 0.03, "all methods but RPBE and ωB97M-V on a cluster and CCSD(T) on a cluster": {"on_each_member's_sign": {"agree": 2, "disagree": 0}, "on_each_pair's_order": {"agree": 1, "disagree": 0}}, "all methods": {"on_each_member's_sign": {"agree": 2, "disagree": 0}, "on_each_pair's_order": {"agree": 1, "disagree": 0}}, "HSE06-D3(BJ) against r²SCAN+rVV10": {"on_each_member's_sign": {"agree": 2, "disagree": 0}, "on_each_pair's_order": {"agree": 1, "disagree": 0}, "mean_difference": 0.165, "mean_absolute_difference_as_percent_of_the_mean_size": 10.0, "mean_absolute_difference_in_changes_between_members_as_percent_of_their_mean_size": 3.2}, "rev-vdW-DF2 against r²SCAN+rVV10": {"on_each_member's_sign": {"agree": 2, "disagree": 0}, "on_each_pair's_order": {"agree": 1, "disagree": 0}, "mean_difference": -0.055, "mean_absolute_difference_as_percent_of_the_mean_size": 3.3, "mean_absolute_difference_in_changes_between_members_as_percent_of_their_mean_size": 9.5}, "RPBE against r²SCAN+rVV10": {"on_each_member's_sign": {"agree": 2, "disagree": 0}, "on_each_pair's_order": {"agree": 1, "disagree": 0}, "mean_difference": 0.1, "mean_absolute_difference_as_percent_of_the_mean_size": 7.9, "mean_absolute_difference_in_changes_between_members_as_percent_of_their_mean_size": 27.4}, "ωB97M-V on a cluster against r²SCAN+rVV10": {"on_each_member's_sign": {"agree": 2, "disagree": 0}, "on_each_pair's_order": {"agree": 1, "disagree": 0}, "mean_difference": 0.22, "mean_absolute_difference_as_percent_of_the_mean_size": 13.4, "mean_absolute_difference_in_changes_between_members_as_percent_of_their_mean_size": 8.4}}}, {"quantity": "the largest rise on the whole way from the reactants to the products, any desorption included, in eV", "methods_and_checks": ["Plane-wave PAW DFT on slabs in VASP 6.6.1, with no zero-point terms. A learned potential proposed the structures, r²SCAN+rVV10 converged them, and any other method is a single point on those. This sort of step missed our check against measurements. Against 4 measured apparent activation energies, of silanes with silica's OH and of water with Al–CH₃, with zero-point terms added, r²SCAN+rVV10 was off by 0.27 eV on average (31% of their mean size), and too low in 2. On the same structures the error was 0.26 eV (30%) in HSE06-D3(BJ), 0.28 eV (33%) in rev-vdW-DF2, 0.48 eV (56%) in RPBE. Of 5 differences over 0.3 eV between those cases, r²SCAN+rVV10 had the right sign in 3, and was off by 0.45 eV (55%) on average. One reference was measured in supercritical CO₂, and one is our slope through two measured rates. No barrier of a metal precursor, or on a nitride, was checked. As a rough test of energies, one molecule's ligand exchanges in r²SCAN+rVV10 released this share of a whole cycle's measured heat, which includes the film's condensation: 72% for Al₂O₃. These checks, and any counts of repeated searches, are from calculations in our DFT code, another code. On our DFT code's structures for 81 cases, VASP's barriers and energies differed from that code's by a mean 0.016 eV in r²SCAN+rVV10 (1.4% of their mean size), by 0.009 eV or less in HSE06-D3(BJ) and RPBE (under 1%), and by 0.031 eV in rev-vdW-DF2 (3%). In the 38 quickest of 64 cases that were repeated whole, r²SCAN+rVV10's values differed by a median 0.013 eV (1%). But three of those searches ended with another path or site, and had values up to fourfold, or 1.5 eV, apart. RPBE has no dispersion term, so can put a state that dispersion binds, as it does a large adsorbed molecule, far too high. The methods' agreement is therefore also counted without it. A value “on a cluster” is a hybrid's on the slab, corrected to the named method on a cluster that is cut from it, and so isn't independent of that hybrid's."], "members": [{"member": "Br", "note": "Its first exchange was kept to paired silanols, and so may be at another site than that exchange's own record has. It lies at whichever site of one amorphous patch its own search chose, so a difference from another member can be that of their sites.", "r²SCAN+rVV10": 1.17, "HSE06-D3(BJ)": 1.35, "rev-vdW-DF2": 1.16, "RPBE": 1.4, "ωB97M-V on a cluster": 1.43}, {"member": "Me", "note": "Its first exchange was kept to paired silanols, and so may be at another site than that exchange's own record has. It lies at whichever site of one amorphous patch its own search chose, so a difference from another member can be that of their sites.", "r²SCAN+rVV10": 2.12, "CCSD(T) on a cluster": 2.41, "HSE06-D3(BJ)": 2.27, "rev-vdW-DF2": 2.02, "RPBE": 2.09, "ωB97M-V on a cluster": 2.3}, {"member": "OEt", "note": "Its own record lists a doubt. One of its bonds parts where no saddle was located, so its value may be too low. Its first exchange was kept to paired silanols, and so may be at another site than that exchange's own record has. It lies at whichever site of one amorphous patch its own search chose, so a difference from another member can be that of their sites.", "r²SCAN+rVV10": 0.97, "CCSD(T) on a cluster": 1.23, "HSE06-D3(BJ)": 1.14, "rev-vdW-DF2": 0.95, "RPBE": 0.88, "ωB97M-V on a cluster": 1.14}], "agreement": {"margin": 0.03, "all methods but RPBE and ωB97M-V on a cluster and CCSD(T) on a cluster": {"on_each_member's_sign": {"agree": 3, "disagree": 0}, "on_each_pair's_order": {"agree": 3, "disagree": 0}}, "all methods": {"on_each_member's_sign": {"agree": 3, "disagree": 0}, "on_each_pair's_order": {"agree": 3, "disagree": 0}}, "HSE06-D3(BJ) against r²SCAN+rVV10": {"on_each_member's_sign": {"agree": 3, "disagree": 0}, "on_each_pair's_order": {"agree": 3, "disagree": 0}, "mean_difference": 0.167, "mean_absolute_difference_as_percent_of_the_mean_size": 11.7, "mean_absolute_difference_in_changes_between_members_as_percent_of_their_mean_size": 2.6}, "rev-vdW-DF2 against r²SCAN+rVV10": {"on_each_member's_sign": {"agree": 3, "disagree": 0}, "on_each_pair's_order": {"agree": 3, "disagree": 0}, "mean_difference": -0.0433, "mean_absolute_difference_as_percent_of_the_mean_size": 3.1, "mean_absolute_difference_in_changes_between_members_as_percent_of_their_mean_size": 7.8}, "RPBE against r²SCAN+rVV10": {"on_each_member's_sign": {"agree": 3, "disagree": 0}, "on_each_pair's_order": {"agree": 3, "disagree": 0}, "mean_difference": 0.0367, "mean_absolute_difference_as_percent_of_the_mean_size": 8.2, "mean_absolute_difference_in_changes_between_members_as_percent_of_their_mean_size": 27.8}, "ωB97M-V on a cluster against r²SCAN+rVV10": {"on_each_member's_sign": {"agree": 3, "disagree": 0}, "on_each_pair's_order": {"agree": 3, "disagree": 0}, "mean_difference": 0.203, "mean_absolute_difference_as_percent_of_the_mean_size": 14.3, "mean_absolute_difference_in_changes_between_members_as_percent_of_their_mean_size": 7.8}, "CCSD(T) on a cluster against r²SCAN+rVV10": {"on_each_member's_sign": {"agree": 2, "disagree": 0}, "on_each_pair's_order": {"agree": 1, "disagree": 0}, "mean_difference": 0.275, "mean_absolute_difference_as_percent_of_the_mean_size": 17.8, "mean_absolute_difference_in_changes_between_members_as_percent_of_their_mean_size": 2.6}}}, {"quantity": "the reaction energy, in eV", "methods_and_checks": ["Plane-wave PAW DFT on slabs in VASP 6.6.1, with no zero-point terms. A learned potential proposed the structures, r²SCAN+rVV10 converged them, and any other method is a single point on those. This sort of step missed our check against measurements. Against 4 measured apparent activation energies, of silanes with silica's OH and of water with Al–CH₃, with zero-point terms added, r²SCAN+rVV10 was off by 0.27 eV on average (31% of their mean size), and too low in 2. On the same structures the error was 0.26 eV (30%) in HSE06-D3(BJ), 0.28 eV (33%) in rev-vdW-DF2, 0.48 eV (56%) in RPBE. Of 5 differences over 0.3 eV between those cases, r²SCAN+rVV10 had the right sign in 3, and was off by 0.45 eV (55%) on average. One reference was measured in supercritical CO₂, and one is our slope through two measured rates. No barrier of a metal precursor, or on a nitride, was checked. As a rough test of energies, one molecule's ligand exchanges in r²SCAN+rVV10 released this share of a whole cycle's measured heat, which includes the film's condensation: 72% for Al₂O₃. These checks, and any counts of repeated searches, are from calculations in our DFT code, another code. On our DFT code's structures for 81 cases, VASP's barriers and energies differed from that code's by a mean 0.016 eV in r²SCAN+rVV10 (1.4% of their mean size), by 0.009 eV or less in HSE06-D3(BJ) and RPBE (under 1%), and by 0.031 eV in rev-vdW-DF2 (3%). In the 38 quickest of 64 cases that were repeated whole, r²SCAN+rVV10's values differed by a median 0.013 eV (1%). But three of those searches ended with another path or site, and had values up to fourfold, or 1.5 eV, apart. RPBE has no dispersion term, so can put a state that dispersion binds, as it does a large adsorbed molecule, far too high. The methods' agreement is therefore also counted without it. A value “on a cluster” is a hybrid's on the slab, corrected to the named method on a cluster that is cut from it, and so isn't independent of that hybrid's."], "members": [{"member": "Br", "note": "Its first exchange was kept to paired silanols, and so may be at another site than that exchange's own record has. It lies at whichever site of one amorphous patch its own search chose, so a difference from another member can be that of their sites.", "r²SCAN+rVV10": 0.97, "HSE06-D3(BJ)": 1.08, "rev-vdW-DF2": 0.97, "RPBE": 0.71, "ωB97M-V on a cluster": 0.97}, {"member": "Me", "note": "Its first exchange was kept to paired silanols, and so may be at another site than that exchange's own record has. It lies at whichever site of one amorphous patch its own search chose, so a difference from another member can be that of their sites.", "r²SCAN+rVV10": -0.22, "CCSD(T) on a cluster": -0.21, "HSE06-D3(BJ)": -0.12, "rev-vdW-DF2": -0.19, "RPBE": -0.41, "ωB97M-V on a cluster": -0.18}, {"member": "OEt", "note": "Its own record lists a doubt. Its first exchange was kept to paired silanols, and so may be at another site than that exchange's own record has. It lies at whichever site of one amorphous patch its own search chose, so a difference from another member can be that of their sites.", "r²SCAN+rVV10": 0.71, "CCSD(T) on a cluster": 0.7, "HSE06-D3(BJ)": 0.71, "rev-vdW-DF2": 0.69, "RPBE": -0.08, "ωB97M-V on a cluster": 0.71}], "agreement": {"margin": 0.03, "all methods but RPBE and ωB97M-V on a cluster and CCSD(T) on a cluster": {"on_each_member's_sign": {"agree": 3, "disagree": 0}, "on_each_pair's_order": {"agree": 3, "disagree": 0}}, "all methods": {"on_each_member's_sign": {"agree": 2, "disagree": 1}, "on_each_pair's_order": {"agree": 3, "disagree": 0}}, "HSE06-D3(BJ) against r²SCAN+rVV10": {"on_each_member's_sign": {"agree": 3, "disagree": 0}, "on_each_pair's_order": {"agree": 3, "disagree": 0}, "mean_difference": 0.07, "mean_absolute_difference_as_percent_of_the_mean_size": 11.1, "mean_absolute_difference_in_changes_between_members_as_percent_of_their_mean_size": 9.2}, "rev-vdW-DF2 against r²SCAN+rVV10": {"on_each_member's_sign": {"agree": 3, "disagree": 0}, "on_each_pair's_order": {"agree": 3, "disagree": 0}, "mean_difference": 0.00333, "mean_absolute_difference_as_percent_of_the_mean_size": 2.6, "mean_absolute_difference_in_changes_between_members_as_percent_of_their_mean_size": 4.2}, "RPBE against r²SCAN+rVV10": {"on_each_member's_sign": {"agree": 2, "disagree": 1}, "on_each_pair's_order": {"agree": 3, "disagree": 0}, "mean_difference": -0.413, "mean_absolute_difference_as_percent_of_the_mean_size": 65.3, "mean_absolute_difference_in_changes_between_members_as_percent_of_their_mean_size": 50.4}, "ωB97M-V on a cluster against r²SCAN+rVV10": {"on_each_member's_sign": {"agree": 3, "disagree": 0}, "on_each_pair's_order": {"agree": 3, "disagree": 0}, "mean_difference": 0.0133, "mean_absolute_difference_as_percent_of_the_mean_size": 2.1, "mean_absolute_difference_in_changes_between_members_as_percent_of_their_mean_size": 3.4}, "CCSD(T) on a cluster against r²SCAN+rVV10": {"on_each_member's_sign": {"agree": 2, "disagree": 0}, "on_each_pair's_order": {"agree": 1, "disagree": 0}, "mean_difference": 0.0, "mean_absolute_difference_as_percent_of_the_mean_size": 2.2, "mean_absolute_difference_in_changes_between_members_as_percent_of_their_mean_size": 2.2}}}]}